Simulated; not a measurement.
{"subject": "InAs with O on 1.56% of the As sites (2.8×10²⁰ cm⁻³)", "series": ["Dopants on 1.56% of the As sites of InAs (2.8×10²⁰ cm⁻³)", "O on As in InAs"], "host": {"name": "InAs", "space_group": "F-43m", "conventional_vectors_ang": {"a": [6.082, 0.0, 0.0], "b": [0.0, 6.082, 0.0], "c": [0.0, 0.0, 6.082]}, "about": "Its lattice was relaxed beforehand in our DFT code, with r²SCAN+rVV10.", "conduction_edge_at": "Γ", "valence_edge_at": "Γ"}, "cell": {"about": "One neutral dopant in a periodic cell with the undoped lattice, so the dopants form an ordered array, all of them substitutional, with no pairs, clusters or compensating defects. It doesn't show whether so much can be dissolved, or how much of it would be active in a real sample. In particular, one neutral dopant can't form a negative DX centre by taking another's electron.", "formula": "In64As63O", "nearest_dopants_apart_ang": 17.2, "vectors_ang": [[0.0, 12.165, 12.165], [12.165, 0.0, 12.165], [12.165, 12.165, 0.0]]}, "structure": {"method": "r²SCAN in VASP 6.6.1 (our patched build), on a k-mesh of 3×3×3, through Γ, with our own optimiser. PBEsol first relaxed 6 starts with no symmetry in a cell of 64 atoms: the dopant on its site, with its neighbours moved out or in, with a bond broken in either of two ways, and shaken. r²SCAN then relaxed the lowest few there, each with the symmetry that it nearly had, and the best once more with no symmetry and a bond stretched. The lowest, and up to three others that might be lower at this concentration, were then relaxed in this cell. A form with less symmetry is taken only if it's lower by about 0.03 eV. In r²SCAN, a dopant whose valence differs from the replaced atom's began with a moment, and unless one is given lost it, or was lower without it. A hybrid's own relaxation, which wasn't run, might trap a carrier that this leaves free.", "site": "As site, beside 4 In", "point_group": "-43m", "keeps_the_site's_symmetry": true, "dopant's_move_ang": 0.0, "bonds_ang": ["In 2.320", "In 2.320", "In 2.320", "In 2.320"], "the_replaced_atom's_bonds_ang": ["In 2.634", "In 2.634", "In 2.634", "In 2.634"], "atoms_near_the_dopant_ang": ["O 0.000 0.000 0.000", "In -1.339 1.339 1.339", "In 1.339 -1.339 1.339", "In -1.339 -1.339 -1.339", "In 1.339 1.339 -1.339"]}, "lattice_strain": {"method": "r²SCAN in VASP 6.6.1 (our patched build): the doped cell's stress, less the undoped cell's and corrected for the plane waves' cutoff and the forces left on its atoms, over the host's stiffness. This is the strain that would free the cell, to first order, averaged over the dopant's orientations. It includes the free carriers' own effect. The bands below are at the undoped lattice, and the gap's further change is the undoped host's under this strain, in r²SCAN.", "known_error": "Against measured lattices, for 17 dopants in Si, Ge, diamond, GaAs, GaSb and two oxides, the median error in the strain over the dopants' density was 0.25 Å³, or 9%, with every sign right, which passed our check. In those oxides, Nb's in SrTiO₃ was 1% too large, and Sn's in In₂O₃ 37% too small. It has no layered host.", "mean_linear_strain_percent": -0.216, "linear_strain_over_the_dopants'_density_ang3": -7.77, "gap's_further_change_eV": 0.036}, "bands": {"method": "Each method is a self-consistent run in VASP 6.6.1 (our patched build) on the structure above, with a Gaussian smearing of 0.08 eV and no spin–orbit coupling. Our own script unfolds its orbitals by projecting them on the host's Bloch states. A doped cell's band edge is where most of the weight of the host's edge state has gone, so the dopant's own states may lie in the gap beyond it. Where the dopant splits degenerate states, an edge or valley is the mean of those that fold onto one k-point of the cell. Changes are from the same cell with no dopant, and an edge's own shift is against the mean potential at the cores of the host's atoms beyond the dopant's neighbours. A share on an atom is that of the weight within all the atoms' spheres. Carriers count as free where over half of their orbital (or 35%, if that gives a whole number of them) lies on the host's few states nearest the edge, or nearly all on its nearest dozen, and the edge itself holds some. Two filled orbitals that share one such state evenly count as one. The plane waves reach 430 eV, with the PAW files As_GW, In_d_GW and O_GW.", "known_error": "Which of a dopant's carriers are bound, and its own levels, weren't checked against measurements, and one dopant in a cell can't be a mixture of charge states. Mo on 6.25% of In₂O₃'s In sites has no free electrons here in HSE06, though measured Mo-doped films have 2 to 5×10²⁰ cm⁻³. In our tests on F in ZnO and Al in Si, a cutoff of 620 eV with finer grids moved the meta-GGAs' change of gap, Fermi level and mass by at most 1%. For Al in 54 atoms of Si, a finer k-mesh moved HSE06's by 3%, 1% and under 1%. The array's shape matters. For 147 dopants in two shapes of cell, scaled to one concentration, r²SCAN's change of gap differed by a median of 0.012 eV (28% of it), and for one in ten by over 0.04 eV, or more than its own size. ", "r²SCAN, a meta-GGA": {"k_mesh": "3×3×3, through Γ", "spin": "It was run without spin.", "outcome": "The dopant mixes so strongly with the host's conduction band that its electrons are neither clearly free nor clearly bound, so they are given no number, Fermi level or mass.", "conduction_edge": {"note": "It isn't well defined, since the dopant spreads its weight over levels that lie well apart.", "split_between": [{"shift_eV": -0.349, "weight_percent": 68}, {"shift_eV": 0.55, "weight_percent": 29}]}, "valence_edge": {"shift_eV": -0.028, "weight_kept_percent": 95, "on_the_dopant_percent": 0.4}, "conduction_band_at_the_level_that_one_electron_for_each_dopant_would_reach": {"slope_over_the_undoped_band's": 0.72, "at_each_pair_of_k_points": [0.91, 0.9, 0.57], "with_only_the_seven_nearest_put_down_to_the_array": 0.71, "with_the_array's_own_slowing": 0.67, "weight_kept_percent": 79, "on_the_dopant_percent": 1.2, "mostly_in_its_shell": "p", "on_the_replaced_atom_when_undoped_percent": 0.6}}, "TASK, a meta-GGA made for band gaps": {"k_mesh": "3×3×3, through Γ", "spin": "It was run without spin.", "outcome": "The dopant mixes so strongly with the host's conduction band that its electrons are neither clearly free nor clearly bound, so they are given no number, Fermi level or mass.", "conduction_edge": {"note": "It isn't well defined, since the dopant spreads its weight over levels that lie well apart.", "split_between": [{"shift_eV": -0.437, "weight_percent": 61}, {"shift_eV": 0.497, "weight_percent": 36}]}, "valence_edge": {"shift_eV": -0.029, "weight_kept_percent": 96, "on_the_dopant_percent": 0.4}}, "LAK, a meta-GGA made for gaps and bonding": {"k_mesh": "3×3×3, through Γ", "spin": "It was run without spin.", "outcome": "The dopant mixes so strongly with the host's conduction band that its electrons are neither clearly free nor clearly bound, so they are given no number, Fermi level or mass.", "conduction_edge": {"note": "It isn't well defined, since the dopant spreads its weight over levels that lie well apart.", "split_between": [{"shift_eV": -0.442, "weight_percent": 57}, {"shift_eV": 0.431, "weight_percent": 40}]}, "valence_edge": {"shift_eV": -0.025, "weight_kept_percent": 96, "on_the_dopant_percent": 0.4}, "conduction_band_at_the_level_that_one_electron_for_each_dopant_would_reach": {"slope_over_the_undoped_band's": 0.67, "at_each_pair_of_k_points": [0.88, 0.88, 0.51], "with_only_the_seven_nearest_put_down_to_the_array": 0.67, "with_the_array's_own_slowing": 0.63, "weight_kept_percent": 81, "on_the_dopant_percent": 1.6, "mostly_in_its_shell": "p", "on_the_replaced_atom_when_undoped_percent": 0.6}}, "no_result": {"HSE06": "It wasn't run in this cell."}}, "run_times": ["PBEsol relaxation of a doped cell in VASP, 6 runs (64 atoms): 161 to 1,050 s each on 16 vCPUs (AMD EPYC).", "r²SCAN relaxation of a doped cell in VASP, 4 runs (64 to 128 atoms): 2,309 to 9,709 s each on 32 vCPUs (AMD EPYC).", "r²SCAN bands of the doped cell in VASP (128 atoms): 5,884 s on 32 vCPUs (AMD EPYC).", "r²SCAN bands of the undoped cell in VASP (128 atoms): 5,635 s on 32 vCPUs (AMD EPYC).", "TASK bands of the doped cell in VASP (128 atoms): 9,577 s on 32 vCPUs (AMD EPYC).", "TASK bands of the undoped cell in VASP (128 atoms): 7,085 s on 32 vCPUs (AMD EPYC).", "LAK bands of the doped cell in VASP (128 atoms): 12,886 s on 32 vCPUs (Intel Xeon).", "LAK bands of the undoped cell in VASP (128 atoms): 8,832 s on 32 vCPUs (AMD EPYC).", "r²SCAN stress of the doped cell in VASP (128 atoms): 9,683 s on 32 vCPUs (AMD EPYC).", "r²SCAN stress of the undoped cell in VASP (128 atoms): 8,102 s on 32 vCPUs (AMD EPYC)."]}